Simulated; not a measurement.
{"defect": "a dangling bond on Si, backed by three O", "passivant": "O", "place": "3.1 Å into the amorphous SiO₂ from interface 1, Si(001) under SiO₂", "stack": "SiO₂ on Si(001)", "series": ["one dangling bond's passivants (at H139, a dangling bond on Si, backed by three O) in a stack of SiO₂ on Si(001), by the passivant", "O on the dangling bonds in a stack of SiO₂ on Si(001)"], "model": "The clean cell has 258 atoms and is 12.2 × 12.2 Å in the plane. It repeats 18 Å of Si and 12 Å of amorphous SiO₂, with no vacuum. In the plane the Si has r²SCAN's lattice constant (a = 5.444 Å). The film is one small, fully bonded network of about 2.3 g/cm³, which stands in for the glass. The channel's atoms with one, two and three bonds to O number 2, 6 and 2 at interface 1, and 4, 5 and 2 at interface 2. The cell is one of 48 networks that were annealed by switching bonds under a model of springs, with six H atoms on chosen sorts of site. The learned potential PET-MAD relaxed the lowest, and r²SCAN chose among eight for a low energy, a clean gap, a small field in the channel and a usual density. The cell was aged until 47 anneals and pushes with PET-MAD proposed nothing that r²SCAN put 0.01 eV lower. r²SCAN then relaxed its atoms and its period. A real interface has many local structures, and this is only one.", "method": "Plane-wave PAW DFT in our DFT code, with waves that fade out about a cutoff of 510 eV and end at 561, the one k-point (¼, ¼, ¼) and 0.01 eV of Gaussian smearing. The meta-GGA r²SCAN and the screened hybrid HSE06 each relaxed all the atoms, at a fixed lattice. The learned potential PET-MAD, which knows no charge, relaxed 12 starts of the bare defect and 38 with the passivant, and proposed their forms. Rough neutral single points, and then the relaxed states' orbitals, suggested which charges could be stable with the Fermi level between about -1.6 and 2.7 eV on HSE06's scale below. No charge past ±4 was tried, nor past ±2 in a cell that differs from the clean one only by an O atom or an added H. r²SCAN relaxed the likeliest forms, and any that were built by rule, with the charge +1, 0 or −1 when bare and 0 or −1 with the passivant. In each charge that the passivated one held, it also relaxed any new form among the lowest two that another learned potential found from those forms and 32 or more distortions. For the passivated defect that search had two rounds, whose starts and forms are counted together, repeats included. The second had more and other distortions, and handed up to twice as many forms to r²SCAN. HSE06 relaxed the lowest of them, and further starts. Each charge's lowest state was then solved again with a free spin and a search for lower electronic states. A charge counts only if it stays at the defect, and its periodic images are removed by this study's own solution of Komsa and Pasquarello's model for layered dielectrics. The single points are only of the charges that HSE06 holds. So small a cell can't show a shallow level. A layer's band edges are calculated apart, in the same functional on a k-mesh, and lined up by the potential at its inner atoms. They are the bulk material's, and lack a thin layer's confinement, though a monolayer's are those of the lone sheet. A crystal's have r²SCAN's shift from spin–orbit coupling, which nothing else has, and a glass's lie in the tails of its bands. No energy has vibrations or temperature.", "known_errors": "Against 10 measured activation energies of H₂'s reaction with dangling bonds and of the H's loss, with zero-point terms, HSE06 was 0.35 eV off on average (16% of their size). That missed our marks, but beat predicting no change between like cases. The others' mean misses were: HISS 0.36 eV (17%), r²SCAN 0.39 eV (18%). At the Si and Ge of a channel, its barriers counted from H₂ in the gas were on average 0.33 eV too low (21%), and its energies to free an H atom 0.48 eV too high (18%). Some of the measured barriers count from H₂ dissolved in the oxide, which could move that first error by 0.1 eV (6%) either way. Those are all in Si, SiGe, SiC or SiO₂, and no other material's, passivant's or step's energy was checked. r²SCAN's anharmonic X–H stretches were on average 2.6% from 12 measured ones, some of them on free surfaces. That failed our check, as it did no better between like cases than predicting no change. Against 10 measured levels of dangling bonds at Si and SiC under SiO₂, HSE06 was 0.58 eV off on average (28% of the gap). That failed our check, as it did no better between like cases than predicting no change. On Si its +1/0 levels were on average 0.31 eV too low (28%), and its 0/−1 levels 0.13 eV too high (12%). On SiC those of a C adatom over a second-layer C, which may not be the measured centre, were 2.01 eV too high (62%). Against 46 measured levels of main-group defects in bulk crystals, placed in the middle of such stacks' channels, HSE06 gave a value for 43, and was 0.13 eV off on average (7% of the gap). That missed our marks, but beat predicting no change between like cases. Against 24 measured levels of transition metals placed likewise, HSE06 was 0.18 eV off on average (13% of the gap). That passed our check. Against 9 measured levels in insulators, which are less surely assigned, HSE06 gave a value for 7, and was 0.54 eV off on average (8% of the insulator's calculated gap), mostly too low. That missed our marks, but beat predicting no change between like cases. Against 36 measured valence offsets at insulators, HSE06 was 0.73 eV off on average (36% of their size), mostly too low. That missed our marks, but beat predicting no change between like cases. HSE06's isotropic hyperfine couplings were a median of 22% from 9 measured ones. That missed our marks, but beat predicting no change between like cases. This stack's HSE06 barrier for holes from Si into amorphous SiO₂, as a mean over its interfaces, is 0.74 eV (17%) under the median of 4 laboratories' measurements. This stack's HSE06 barrier for electrons from the valence edge of Si into amorphous SiO₂, as a mean over its interfaces, is 0.49 eV (12%) under the median of 2 laboratories' measurements. A 4×4 k-mesh moved r²SCAN's formation energies of seven defects by up to 0.03 eV (about 1%) in a stack on Si that is 12 Å wide, and a Si vacancy's by 0.18 eV (about 5%) in one of 11 Å. The search for forms had one round unless the method says two, and it can miss a lower one, above all in a glass. After one round, a harder search put some charge over 0.1 eV lower in r²SCAN in 18 of 70 random defects, by 0.55 eV on average (19% of those formation energies) and up to 1.3. After two, a third round did so in 8 of 50 others, by 0.47 eV on average (23% of those formation energies) and up to 1.0. A state with fewer than two unpaired electrons had our DFT code's light search for lower electronic states, and its standard one lowered none of 180 such states. In 139 defects, VASP's r²SCAN levels on the same structures differed by 0.02 eV on average (0.8% of the first layer's HSE06 gap). In 73 cases drawn at random, a wider search from another seed found a passivated form over 0.1 eV lower in r²SCAN for 21, by up to 3.44 eV (74% of its binding energy). In 69 cases, VASP's r²SCAN binding energy on the same structures differed by 0.03 eV on average (0.5%).", "notes": ["The stack was built round an H atom at this site, so a larger passivant may have less room than one that was there as the insulator grew.", "In each charge the search preferred forms in which the passivant stays as a cap on that atom. One with other bonds can be lower.", "Bare: The defect may have further levels in its own layer's wider gap, since a charge whose orbital lies in the bands of Si can't be kept on it here.", "Bare: At a level outside the gap of Si, one of the two charges would in time give its carrier to those bands. It stays at the defect here, since this thin cell's gap is wider or its own atoms hold it.", "With the passivant: In HSE06's charge −1 one of the stack's own H atoms has left its bond (O140–H141), which makes another defect. Its energy and levels include that reaction.", "With the passivant: Other charges were tried only in r²SCAN, which gave none that HSE06 took up. This cell can't show a shallow level.", "With the passivant: The defect may have further levels in its own layer's wider gap, since a charge whose orbital lies in the bands of Si can't be kept on it here."], "conventions": "Edges, levels and orbitals count from each functional's own valence edge of Si, where that layer comes nearest to the bare defect. A built-in field makes that edge vary with depth, which moves any energy that changes the charge. A binding energy is what it takes to remove the passivant, and a reaction energy is negative where passivation gives energy off. An energy at an edge or at mid-gap has the Fermi level there in Si, and each defect in its lowest held charge. Atoms keep their numbers in the clean stack, added ones follow those, and z runs across the layers. Each near atom is at its periodic image nearest the defect, so a bond may cross the cell's edge. An IAO charge is an atom's charge in our DFT code's intrinsic atomic orbitals.", "band_edges_eV": {"HSE06": {"Si": {"valence": 0.0, "conduction": 1.13}, "amorphous SiO₂": {"valence": -3.65, "conduction": 3.82}}, "HISS": {"Si": {"valence": 0.0, "conduction": 1.41}, "amorphous SiO₂": {"valence": -4.15, "conduction": 4.39}}, "TASK": {"Si": {"valence": 0.0, "conduction": 1.0}, "amorphous SiO₂": {"valence": -3.45, "conduction": 5.05}}, "r²SCAN": {"Si": {"valence": 0.0, "conduction": 0.76}, "amorphous SiO₂": {"valence": -3.07, "conduction": 3.3}}, "G₀W₀ from HSE06, in the bulk crystal, on HSE06's scale, with no like correction to the defect's levels": {"known_error": "G₀W₀'s edges aren't shown to be better than the hybrids'. It has no vertex terms or vibrations, its gap of Si is 1.41 eV, or 26% over the 1.12 measured at room temperature, and a start from r²SCAN made seven crystals' gaps 6 to 15% narrower.", "Si": {"valence": -0.55, "conduction": 0.86}}}, "binding_energy_eV": {"against a free O atom": {"with both in charge −1": {"HSE06": 7.49, "HISS": 7.65, "r²SCAN": 7.76}, "at the valence edge": {"HSE06": 5.71, "HISS": 5.33, "r²SCAN": 6.46}, "at mid-gap": {"HSE06": 6.53, "HISS": 6.46, "r²SCAN": 6.84}, "at the conduction edge": {"HSE06": 7.1, "HISS": 7.17, "r²SCAN": 7.22}}}, "reaction_energy_at_mid-gap_eV": {"exchanging atoms with O₂ molecules": {"HSE06": -3.82, "HISS": -3.93, "r²SCAN": -4.01}, "from H₂O, giving off H₂": {"HSE06": -1.2, "HISS": -1.17, "r²SCAN": -1.53}}, "effect on the gap of Si": {"bare, it has a deep level in the gap; with the passivant, it has the charge −1 across the gap, as a fixed charge or an ionised acceptor": ["HSE06", "HISS"], "bare, it is neutral across the gap; with the passivant, it has the charge −1 across the gap, as a fixed charge or an ionised acceptor": ["r²SCAN"]}, "lowest_held_charges_as_the_Fermi_level_rises_through_that_gap": {"bare": {"HSE06": ["+1", "0"], "HISS": ["+1", "0"], "TASK": ["0"], "r²SCAN": ["0"]}, "passivated": {"HSE06": ["−1"], "HISS": ["−1"], "r²SCAN": ["−1"]}}, "charge_transition_levels_eV": {"bare": {"+1/0": {"HSE06": 0.26, "HISS": 0.43, "TASK": -0.47, "r²SCAN": -0.15}, "0/−1": {"HSE06": 1.52, "HISS": 1.89, "TASK": 1.5, "r²SCAN": 1.3}}, "passivated": "No deep level was found."}, "agreement_of_the_functionals": {"spread_of_the_binding_energy_at_mid-gap": "0.38 eV, or 6% of HSE06's binding energy", "all_give_the_reaction_with_the_elements_one_sign": true, "all_give_one_effect_on_the_gap": false}, "bare_at_mid-gap_in_HSE06": [{"charge": "0", "net_spin_moment_mu_B": 1, "atoms": [{"atom": "Si138", "bonds_angstrom": {"O241": 1.62, "O177": 1.626, "O176": 1.65}, "bond_angles_degrees": [107.8, 108.0, 110.8], "iao_charge": 1.4, "iao_charge_in_the_clean_stack": 1.56}], "largest_move_of_a_host_atom_angstrom": {"within 5 Å": 0.02, "beyond": 0.01}, "hirshfeld_spins": {"Si138": 0.72}, "hyperfine_couplings_MHz": [{"atom": "Si138", "isotope": "Si-29", "isotropic": -1276.7, "principal_values": [-1395.9, -1217.4, -1216.9]}, {"atom": "O241", "isotope": "O-17", "isotropic": -103.3, "principal_values": [-119.1, -96.1, -94.8]}, {"atom": "O177", "isotope": "O-17", "isotropic": -98.4, "principal_values": [-112.1, -92.1, -91.0]}, {"atom": "O176", "isotope": "O-17", "isotropic": -78.4, "principal_values": [-100.7, -67.8, -66.8]}], "localised_orbitals": [{"eV": -0.97, "spin": "up", "filling": 1.0, "share_on_the_near_atoms": 0.77, "largest_shares": {"Si138": 0.51, "O176": 0.08}}], "included_correction_for_periodic_images_eV": 0.0}], "passivated_in_HSE06": [{"charge": "−1", "net_spin_moment_mu_B": 0, "atoms": [{"atom": "O259", "bonds_angstrom": {"H141": 1.047, "Si138": 1.574}, "bond_angles_degrees": [119.2], "iao_charge": -0.89}, {"atom": "Si138", "bonds_angstrom": {"O259": 1.574, "O241": 1.619, "O177": 1.639, "O176": 1.658}, "bond_angles_degrees": [104.1, 105.5, 107.5, 112.0, 112.7, 114.5], "iao_charge": 1.82, "iao_charge_in_the_clean_stack": 1.56}, {"atom": "O140", "bonds_angstrom": {"Si165": 1.546}, "iao_charge": -0.99, "iao_charge_in_the_clean_stack": -0.85}, {"atom": "H141", "bonds_angstrom": {"O259": 1.047}, "iao_charge": 0.39, "iao_charge_in_the_clean_stack": 0.4}], "new_bonds_angstrom": {"Si138–O259": 1.57, "H141–O259": 1.05}, "broken_bonds_angstrom": {"O140–H141": 1.46}, "largest_move_of_a_host_atom_angstrom": {"within 5 Å": 1.69, "beyond": 0.28}, "localised_orbitals": [{"eV": -2.46, "spin": "both", "filling": 1.0, "share_on_the_near_atoms": 0.64, "largest_shares": {"O259": 0.3, "O140": 0.19, "O241": 0.05}}, {"eV": -2.41, "spin": "both", "filling": 1.0, "share_on_the_near_atoms": 0.36, "largest_shares": {"O259": 0.24}}, {"eV": -2.4, "spin": "both", "filling": 1.0, "share_on_the_near_atoms": 0.4, "largest_shares": {"O259": 0.27}}], "included_correction_for_periodic_images_eV": 0.17, "near_atoms_angstrom": {"O259": [-0.68, -0.37, -0.17], "Si138": [0.68, 0.37, 0.17], "H141": [-0.84, -1.33, 0.2], "O241": [1.77, -0.64, 0.8], "O177": [0.54, 1.59, 1.25], "O176": [1.37, 1.08, -1.16], "O140": [-0.97, -2.68, 0.74], "Si167": [2.53, -1.7, 1.71], "Si148": [1.74, 2.55, -1.72], "Si157": [1.52, 2.37, 2.25], "O182": [-0.48, -0.08, -3.67], "O183": [0.26, -2.51, -2.83], "O256": [-1.56, 2.06, -2.8], "O247": [-2.04, 3.22, -0.52], "O207": [0.37, 3.46, -1.74], "O208": [3.06, 2.33, 1.7], "O258": [1.44, 1.69, 3.73], "Si165": [-2.02, -3.81, 0.67], "O232": [2.79, 3.3, -0.76]}}], "charges_tried_and_not_held_with_the_passivant": {"r²SCAN": {"0": "a hole lay in the stack's own filled states, wholly or in part"}}, "run_times": ["r²SCAN relaxation in our DFT code, 12 runs (257 to 258 atoms): 66 to 502 s each on 16 vCPUs (AMD EPYC, Intel Xeon).", "search of the defect's forms with the learned potential PET-MAD, 3 runs (257 to 258 atoms): 223 to 457 s each on 16 vCPUs (AMD EPYC, Intel Xeon).", "r²SCAN single point with a search for lower states in our DFT code, 5 runs (257 to 258 atoms): 104 to 224 s each on 16 vCPUs (AMD EPYC, Intel Xeon 6975P-C).", "r²SCAN rough single points on the proposed forms in our DFT code, 4 runs (257 to 258 atoms): 17 to 158 s each on 16 vCPUs (AMD EPYC, AMD EPYC 9755, Intel Xeon).", "HSE06 relaxation in our DFT code (258 atoms): 20 s on one H100.", "HSE06 single point with a search for lower states in our DFT code, 4 runs (257 to 258 atoms): 34 to 40 s each on one H200.", "HSE06 relaxation in our DFT code, 3 runs (257 atoms): 20 to 23 s each on one H200.", "HISS single point with a search for lower states in our DFT code, 4 runs (257 to 258 atoms): 52 to 60 s each on one H200.", "TASK single point with a search for lower states in our DFT code, 2 runs (257 atoms): 14 to 22 s each on one H200.", "TASK single point with a search for lower states in our DFT code, 2 runs (257 to 258 atoms): 103 to 149 s each on 16 vCPUs (AMD EPYC).", "relaxations with a learned potential, and not DFT, 2 runs (258 atoms): 7 to 12 s each on one shared H100.", "HSE06 relaxation in our DFT code (258 atoms): 812 s on 16 vCPUs (AMD EPYC 9755).", "HSE06 single point with a search for lower states in our DFT code (258 atoms): 1,170 s on 32 vCPUs (AMD EPYC 9755).", "HISS single point with a search for lower states in our DFT code (258 atoms): 1,077 s on 32 vCPUs (AMD EPYC 9755)."]}